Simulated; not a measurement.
{"material": "A free film of polar orthorhombic (Pca2₁) ZrO2 with (100) faces, 4 layers of cations thick, at its crystal's own lattice, with 2 × (O replaced by 2 F) on each face of the cell", "series": ["A free film of polar orthorhombic (Pca2₁) ZrO2 with (100) faces, 4 layers of cations thick, at its crystal's own lattice, with both faces ended alike. What changes is the ending.", "A free film of polar orthorhombic (Pca2₁) ZrO2 with (100) faces, at its crystal's own lattice, with 2 × (O replaced by 2 F) on each face of the cell. What changes is the thickness.", "A free film of a compound in the phase polar orthorhombic (Pca2₁) with (100) faces, 4 layers of cations thick, at its crystal's own lattice, with 2 × (O replaced by 2 F) on each face of the cell. What changes is the compound.", "A free film of ZrO2 with faces that come from the fluorite cube's {100}, 4 layers of cations thick, at its crystal's own lattice, with 2 × (O replaced by 2 F) on each face of the cell. What changes is the phase and its face."], "method": "Plane-wave PAW DFT in VASP 6.6.1, with static nuclei and a 600 eV cutoff, on a neutral periodic film of Zr8O12F8 with 14 Å of vacuum and a dipole correction. It was cut from the crystal's r²SCAN+rVV10 structure (indexed on a cell of 5.273, 5.062 and 5.085 Å at 90.0°, 90.0° and 90.0°), with a face of 5.062 × 5.085 Å at 90.0°. Energies are on a 2×2 k-mesh that is shifted off Γ. Levels are on a 2×2 one with Γ, which can miss a band's edge, and so are HSE06's energies, as differences from r²SCAN+rVV10's. One-shot HSE06 is HSE06's energy and levels on r²SCAN+rVV10's orbitals, without self-consistency. There is no vibrational energy, substrate or electrode. The learned potential PET-MAD, with an electrostatic term of ours, relaxed 519 arrangements of a face on 1 cut of the crystal, with the inside held, and then 12 whole films. With its steps, r²SCAN+rVV10 relaxed 1 structure. No larger cell was searched, and no other phase unless the film fell into it. Every atom was free, with no symmetry. The other functionals' values are single points on that structure and on its crystal's. By our own marks, a film keeps its phase if at most a twentieth of its middle layers' bonds break, as few are new, and as vectors they lie within 0.35 Å of the crystal's on average. A bond that moves by over 1.2 Å counts as broken.", "known_errors": ["We have no measured energy for this sort of ending.", "The crystals' ionisation energies in HSE06, one-shot or self-consistent, against 9 from photoemission on oxides and GaN: 7% off on average (our mark is 10%), and 3 are too large in size; the changes between them are 71% off (mark 50%), and 24 of 27 go the right way. This missed our marks.", "A search with twice the effort, from another seed, found a lower form, by over 0.02 J/m², in 3 of 34 films with an ending or moved ions that keep their phase. The largest gain was 0.09 J/m², or 8% of their mean surface energy.", "The records give the forms so found, but a film with no such start may have missed as much.", "In PBEsol, Quantum ESPRESSO's energies for each area differ from VASP's by 1.1% on average, in 82 of our bare films.", "On average over the 319 of our bare ZrO2 films that had both, one-shot HSE06 differs from self-consistent HSE06 by 0.2% in the energy for each area, +0.05 eV (+0.6%) in the ionisation energy and +0.12 eV (+2.4%) in the gap."], "doubts": ["Some of these results are doubtful; see the notes after them."], "thickness_at_the_crystal's_density_nm": 1.05, "r²SCAN+rVV10_phase": "Of the 42 bonds that its middle has as cut, it has broken 0, and it has made 0 new. As vectors they lie 0.06 Å from the crystal's. The coordination there is 6.8. So it keeps its phase.", "energies": {"about": "The film's energy over that of its crystal and the gases, for the area of its two faces, so it's their mean. The cell takes up 8 HF and gives off 4 H2O, as free molecules at 0 K.", "surface_energy_J_per_m2": {"r²SCAN+rVV10": -1.099, "r²SCAN": -1.237, "PBEsol": -1.034, "LDA": -1.159, "one-shot HSE06": -1.098, "HSE06": -1.105}, "the_compound's_usual_phase": "monoclinic (P2₁/c)", "the_film's_energy_over_that_phase's_crystal_and_the_gases_meV_per_cation": {"r²SCAN+rVV10": -406.7, "r²SCAN": -446.9, "PBEsol": -362.9, "LDA": -425.5, "one-shot HSE06": -378.7, "HSE06": -381.0}, "its_own_crystal's_part_of_that_meV_per_cation": {"r²SCAN+rVV10": 34.8, "r²SCAN": 50.0, "PBEsol": 52.3, "LDA": 40.1, "one-shot HSE06": 62.4, "HSE06": 62.7}, "coverage": "7.77 × (O replaced by 2 F) per nm²", "energy_of_the_change_from_the_bare_film_eV": {"for": "each (O replaced by 2 F)", "r²SCAN+rVV10": -2.599, "r²SCAN": -2.509, "PBEsol": -2.258, "LDA": -2.566, "one-shot HSE06": -2.292, "HSE06": -2.295, "methods_agree_on_the_sign": "yes"}}, "r²SCAN+rVV10_stress": {"about": "The film's stress beyond its crystal's, as the mean of its two faces. It's positive where a face would shrink, and x is along the cell's first axis.", "surface_stress_N_per_m": {"xx": 0.4, "yy": -0.45, "xy": 0.75}}, "r²SCAN+rVV10_polarisation": {"cations'_mean_shift_against_the_anions_along_x_y_and_the_normal_A": {"in_the_crystal": [0.0, -0.289, 0.0], "in_the_film's_middle": [0.002, -0.296, 0.0]}, "about_that_shift": "The film's is the crystal's, plus the mean change in each middle cation's offset from the centre of the 8 anions that are its nearest in the unstrained crystal.", "that_shift_in_the_middle_along_the_crystal's_as_percent_of_it": 103}, "levels_eV": {"the_top's_vacuum_over_the_bottom's": {"r²SCAN+rVV10": 0.0, "r²SCAN": 0.0, "PBEsol": 0.0, "LDA": 0.0, "HSE06": 0.0}, "about_the_edges": "Against the vacuum beside each face. The film's own edges are its last filled and first empty levels, wherever in the film they lie. The crystal's edges are those of the bulk, placed by the mean potential at the middle layers' cations, so they leave out surface states and confinement.", "the_film's_own_edges": {"r²SCAN+rVV10": {"top": {"ionisation_energy": 9.56, "electron_affinity": 4.93}, "bottom": {"ionisation_energy": 9.56, "electron_affinity": 4.93}, "gap": 4.63}, "one-shot HSE06": {"top": {"ionisation_energy": 10.33, "electron_affinity": 4.46}, "bottom": {"ionisation_energy": 10.33, "electron_affinity": 4.46}, "gap": 5.87}, "HSE06": {"top": {"ionisation_energy": 10.45, "electron_affinity": 4.67}, "bottom": {"ionisation_energy": 10.45, "electron_affinity": 4.67}, "gap": 5.78}}, "the_crystal's_edges": {"r²SCAN+rVV10": {"top": {"ionisation_energy": 9.39, "electron_affinity": 5.0}, "bottom": {"ionisation_energy": 9.39, "electron_affinity": 5.01}, "gap": 4.38}, "one-shot HSE06": {"top": {"ionisation_energy": 10.13, "electron_affinity": 4.53}, "bottom": {"ionisation_energy": 10.14, "electron_affinity": 4.53}, "gap": 5.61}, "HSE06": {"top": {"ionisation_energy": 10.26, "electron_affinity": 4.76}, "bottom": {"ionisation_energy": 10.27, "electron_affinity": 4.76}, "gap": 5.51}}, "change_in_the_crystal's_ionisation_energy_from_the_bare_film_as_the_faces'_mean": {"r²SCAN+rVV10": 1.51, "one-shot HSE06": 1.5, "HSE06": 1.61, "methods_agree_on_the_sign": "yes"}}, "r²SCAN+rVV10_structure": {"about": "Coordinations are Hoppe's effective ones, with their weighted bond lengths. An anion's charge is Bader's, with its hydrogens'. A face's anions are those down to 1.2 Å under its outer layer of cations.", "space_group_within_0.05_A": "Pc", "its_cut_leaves_two_like_faces": true, "the_crystal": {"coordination": 6.8, "bond_A": 2.148, "bader_charge_e": 2.68, "anions": ["4 O on 3 cations at 2.12 Å, -1.33 e", "4 O on 4 cations at 2.19 Å, -1.35 e"]}, "layers_of_cations_from_the_top": {"coordination": [6.5, 6.8, 6.8, 6.5], "bond_A": [2.095, 2.152, 2.152, 2.095], "bader_charge_e": [2.77, 2.68, 2.68, 2.77]}, "spacings_between_them_A": [2.661, 2.634, 2.661], "their_changes_from_the_crystal's_percent": [0.9, -0.1, 0.9], "each_face's_anions_and_any_foreign_ones_inside": {"top": ["1 F on 1 cation at 1.90 Å, -0.66 e", "3 F on 2 cations at 2.11 Å, -0.74 e", "1 O on 3 cations at 2.13 Å, -1.33 e"], "bottom": ["1 F on 1 cation at 1.90 Å, -0.66 e", "3 F on 2 cations at 2.11 Å, -0.74 e", "1 O on 3 cations at 2.13 Å, -1.33 e"]}, "cell_A": [[5.062, 0.0, 0.0], [0.0, 5.085, 0.0], [0.0, 0.0, 25.7]], "fractional_positions": {"F": "0.0857 0.1817 0.7286; 0.5272 0.9745 0.6982; 0.5892 0.4738 0.6974; 0.0886 0.6281 0.6758; 0.0883 0.1283 0.3242; 0.5889 0.9738 0.3026; 0.5266 0.4744 0.3018; 0.0853 0.6821 0.2714", "Zr": "0.2676 0.2434 0.6653; 0.7273 0.7459 0.6443; 0.7338 0.2444 0.5580; 0.2700 0.7432 0.5445; 0.2699 0.2432 0.4555; 0.7337 0.7444 0.4420; 0.7271 0.2460 0.3557; 0.2674 0.7435 0.3348", "O": "0.9380 0.1087 0.6274; 0.4515 0.4953 0.6041; 0.4685 0.9939 0.5996; 0.9239 0.6116 0.5779; 0.0736 0.1098 0.5243; 0.5419 0.4937 0.5026; 0.5419 0.9938 0.4974; 0.0736 0.6099 0.4757; 0.9237 0.1116 0.4221; 0.4684 0.4939 0.4004; 0.4513 0.9954 0.3959; 0.9378 0.6088 0.3726"}}, "notes_on_the_results": {"doubts": ["The bare film that its change counts from is only metastable, 0.44 J/m² over one that has left the phase, in r²SCAN+rVV10."]}, "run_times": ["a crystal's r²SCAN+rVV10 relaxation in VASP, with steps from PET-MAD, 2 runs (12 atoms): 274 to 1,361 s each on 16 vCPUs (AMD EPYC).", "a search of the faces with the learned potential PET-MAD, 5 runs (24 to 28 atoms): 88 to 155 s each on 16 vCPUs (AMD EPYC, Intel Xeon).", "a film's r²SCAN+rVV10 relaxation in VASP, with steps from PET-MAD, 5 runs (24 to 28 atoms): 224 to 1,448 s each on 16 vCPUs (AMD EPYC, Intel Xeon).", "relaxations with the learned potential PET-MAD, 3 runs (24 to 28 atoms): 35 to 63 s each on 8 vCPUs (AMD EPYC).", "a film's single points in VASP, in r²SCAN+rVV10, r²SCAN, PBEsol and the LDA, with Bader's charges by critic2, 2 runs (24 to 28 atoms): 374 to 1,005 s each on 16 vCPUs (AMD EPYC).", "a film's one-shot HSE06 single point in VASP, after one in r²SCAN+rVV10, 2 runs (24 to 28 atoms): 203 to 264 s each on 16 vCPUs (AMD EPYC).", "a film's HSE06 single point in VASP, after one in r²SCAN+rVV10, 2 runs (24 to 28 atoms): 1,321 to 1,414 s each on 16 vCPUs (AMD EPYC).", "a crystal's single points in VASP, in r²SCAN+rVV10, r²SCAN, PBEsol and the LDA, with Bader's charges by critic2 (12 atoms): 202 s on 8 vCPUs (AMD EPYC).", "a crystal's one-shot HSE06 single point in VASP, after one in r²SCAN+rVV10, 3 runs (12 atoms): 118 to 197 s each on 8 vCPUs (AMD EPYC).", "a crystal's HSE06 single point in VASP, after one in r²SCAN+rVV10 (12 atoms): 620 s on 16 vCPUs (AMD EPYC).", "a crystal's single points in VASP, in r²SCAN+rVV10, r²SCAN, PBEsol and the LDA, with Bader's charges by critic2, 2 runs (12 atoms): 179 to 240 s each on 16 vCPUs (AMD EPYC).", "a crystal's HSE06 single point in VASP, after one in r²SCAN+rVV10, 2 runs (12 atoms): 1,148 to 1,197 s each on 32 vCPUs (AMD EPYC).", "a molecule's r²SCAN+rVV10 relaxation in VASP, and its single points in the other functionals, 2 runs (2 to 3 atoms): 457 to 496 s each on 16 vCPUs (AMD EPYC)."]}